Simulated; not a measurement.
{"property": "hyperfine couplings of a paramagnetic defect, as ESR and ENDOR would see them", "host": "silicon", "formula": "Si", "defect": "Ge on a site of Si next to an interstitial Cu", "symbol": "Ge_Si–Cu_i", "charge": 0, "spin_S": "1/2", "method": "Every coupling is calculated by DFT, and not measured, in the plane-wave PAW program VASP 6.6.1 (a patched build), with the tensors as in Szász, Hornos, Marsman and Gali (Phys. Rev. B 88, 075202). Each is under its method's name: the screened hybrid HSE06; DD-PBE0, an unscreened hybrid with a share of 1/ε∞ = 0.089 of exact exchange (with ε∞ from HSE06 in our DFT code); the meta-GGA r²SCAN; or the GGA PBEsol. With less exact exchange a trapped carrier tends to spread further. The cell has 216 sites, on r²SCAN's lattice from our DFT code, with the Γ point alone, a cutoff of 450 eV and the PAW files Cu_pv, Ge_GW and Si_GW. The starting structure and the spin came from an earlier search over sites, shapes and spins, in r²SCAN and HSE06 in our DFT code. HSE06 relaxed it at that spin, aiming at forces under 0.05 eV/Å. Each method was then made self-consistent at that one structure and spin, from HSE06's orbitals. To show the one k-point's error, which is probably smaller in the hybrids, PBEsol was also run on a 2×2×2 Monkhorst–Pack mesh. The contact term includes VASP's perturbative term for the core's polarisation at Cu, which VASP finds with a GGA's potential in every method. It leaves out the frozen core's polarisation at Ge and Si. No quadrupole coupling is given for Ge, as the field gradient there depends too much on the PAW file or on spin–orbit coupling. The calculation is scalar-relativistic, with no spin–orbit coupling, and so has no g shift and no orbital term. It has no vibrations either. Nuclear spins, moments and abundances are from EasySpin's table, after Stone (IAEA INDC(NDS)-0658 and 0650).", "lab_check": "For transition-metal guests' own nuclei, the method missed its check against 28 measured couplings: HSE06's median error in a coupling's size was 39%, with 8 within 30%. DD-PBE0's was 39%, r²SCAN's 51% and PBEsol's 48%. Even the 16 d³ and d⁵ ions of V to Fe, which have little orbital moment, were all too small in size in HSE06, by 30 to 57%. The 5 d⁷ and d⁸ ions of Co, Ni and Cu, whose orbital term is left out, were all too large, by 15 to 216%. For nuclei other than transition-metal guests' own, the method passed its check against 73 measured couplings of 45 centres: HSE06's median error in a coupling's size was 7%, with 65 within 30%. DD-PBE0's was 7%, r²SCAN's 10% and PBEsol's 19%. HSE06's median error in 16 measured quadrupole couplings' sizes was 8%, and 58 of 71 centres had the point group of their source's model. Signs weren't checked, and many of the measured values were read from abstracts or from others' tables. Another 8 measured centres have no finished calculation.", "known_error": "In tests in HSE06 on a few centres, the largest coupling of the atom with the most spin changed by up to 7% in a cell twice as large (5 centres, in SiC, AlN, Si₃N₄ and HfO₂), by up to 3% with a higher cutoff and finer grids (9 centres), and by under 1% when relaxed further (10). In the first two of those tests, weaker couplings changed by up to 11% and 6%. All of those were at the Γ point. For five more centres in smaller cells of InGaZnO₄, In₂O₃ and ZnO, three of them at a mean-value point, the higher cutoff and finer grids changed none by over 4%. In narrower gaps the spin reaches further, and the errors are larger: for Se⁺ in Si, in PBEsol, 512 sites on a mesh changed the nearest Si's coupling by about 20%, and a weaker one by over a factor of two. Each PAW file was tested on a few small radicals or free ions, against all-electron X2C in PySCF in the same functional, with the coupling's operator by our own code. Each isotope below has VASP's error in a for the worst test with s-like spin, and for the worst with pure p or d spin, whose a comes from polarisation alone, where there was such a test. Those errors are percentages of the all-electron HSE06 value, and a positive one lies on the side away from zero. With p or d spin, much of r²SCAN's and PBEsol's difference from HSE06 in a is this error in the core's treatment, so b and the atoms' spins compare the functionals more fairly. The field gradients weren't tested in that way. Quadrupole couplings of B, Zn, Ga, Ge and In may be somewhat off. Searching 61 defects again, with three times the random moves, found a lower state at 7 of their 183 stable charges (4%).", "definitions": "Couplings are for H = S·A·I, with the state's whole spin S, and include the sign of the isotope's magnetic moment. The isotropic part a is the contact term. The axial part b is half of the dipolar principal value of largest size, so an axial tensor has a + 2b along its axis and a − b across it. At g = 2, 28.0 MHz splits a line by 1 mT. Vzz is the electric field gradient's principal value of largest size, and η is |Vxx − Vyy|/|Vzz|. In the methods other than HSE06, b and Vzz are from the principal values whose axes lie nearest to HSE06's. An atom's spin is the net spin, in electrons, of all the space that is nearer to it than to any other atom, so a vacancy's is shared among its neighbours. The parts by angular momentum are those within its PAW sphere, which misses much of a diffuse orbital and can take in some of a neighbour's. Places are in Å from the defect's middle. They and the axes are in the Cartesian frame of the primitive cell below. A small v is a vacancy.", "notes": ["In HSE06 23% of the net spin lies on the half of the cell's atoms that are furthest from the defect and from its main spins, so its couplings probably depend on the cell's size."], "structure_in_HSE06": {"in_words": "One Ge lies on a 4-fold site of Si, with 4 Si at 2.39 to 2.44 Å and 1 Cu at 2.79 Å. One Cu lies between the sites, with 9 Si at 2.42 to 2.76 Å and 1 Ge at 2.79 Å. Those two atoms are 2.79 Å apart.", "atoms_as_element_x_y_z_spin": ["Ge -1.39 0.00 0.00 0.01", "Cu 1.39 0.00 0.00 0.10", "Si -2.75 1.39 1.40 0.01", "Si -2.75 -1.40 -1.39 0.01", "Si 2.77 -1.41 -1.40 0.02", "Si 2.77 1.40 1.41 0.02", "Si -0.01 1.41 -1.42 0.02", "Si 0.00 -1.42 1.42 0.02", "Si 4.11 -0.01 0.01 0.01", "Si 1.37 2.74 0.01 0.01", "Si 1.37 -0.01 -2.74 0.01", "Si 1.38 -2.75 0.00 0.01", "Si 1.38 0.00 2.75 0.01"]}, "spin_on_all_atoms_by_element": {"HSE06": {"Cu": 0.1, "Ge": 0.01, "Si": 0.89}, "DD-PBE0": {"Cu": 0.1, "Ge": 0.01, "Si": 0.89}, "r²SCAN": {"Cu": 0.1, "Ge": 0.01, "Si": 0.89}, "PBEsol": {"Cu": 0.09, "Ge": 0.01, "Si": 0.9}, "PBEsol on the mesh": {"Cu": 0.08, "Ge": 0.01, "Si": 0.91}}, "isotopes": {"⁶³Cu": {"I": "3/2", "γ/2π_MHz/T": 11.3, "Q_barn": -0.22, "natural_abundance_percent": 69.17, "tests_on_radicals": {"with pure d spin": {"all_electron_a_in_HSE06_MHz": -367, "VASP's_error_percent": {"HSE06": -21, "r²SCAN": 2}}, "with s-like spin": {"all_electron_a_in_HSE06_MHz": 5937, "VASP's_error_percent": {"HSE06": 1, "r²SCAN": 1, "PBEsol": 3}}, "VASP's_error_in_b_in_HSE06_percent": 6}}, "⁷³Ge": {"I": "9/2", "γ/2π_MHz/T": -1.49, "Q_barn": -0.19, "natural_abundance_percent": 7.73, "tests_on_radicals": {"with s-like spin": {"all_electron_a_in_HSE06_MHz": -209, "VASP's_error_percent": {"HSE06": 1, "r²SCAN": -2, "PBEsol": 1}}, "with pure p spin": {"all_electron_a_in_HSE06_MHz": -60.2, "VASP's_error_percent": {"HSE06": -3, "r²SCAN": -14, "PBEsol": 0}}, "VASP's_error_in_b_in_HSE06_percent": 1}}, "²⁹Si": {"I": "1/2", "γ/2π_MHz/T": -8.465, "natural_abundance_percent": 4.6832, "tests_on_radicals": {"with s-like spin": {"all_electron_a_in_HSE06_MHz": -416, "VASP's_error_percent": {"HSE06": 1, "r²SCAN": -5, "PBEsol": 2}}, "with pure p spin": {"all_electron_a_in_HSE06_MHz": -145, "VASP's_error_percent": {"HSE06": 3, "r²SCAN": -15, "PBEsol": 8}}, "VASP's_error_in_b_in_HSE06_percent": -1}}}, "about_the_shells": "No symmetry was imposed on the runs. The approximate point group has those of the crystal's operations that keep the nearby atoms within 0.07 Å (0.2 Å in a flexible network, if its bonds match), and the main spins and their couplings within 15%, in HSE06 or on a mesh if one was run. Spins and tensors are averaged over it, since the supercell and its k-point often have less symmetry than the defect. Where they split like nuclei by more than that, the group found is too low. A shell is the nuclei of one element that lie about as far from the defect's middle and whose principal values match within about 5% of the largest, by symmetry or by chance. Its values are their mean, and its place, neighbours and axis are those of one of them. Only the defect's own atoms, those with the most spin and the most strongly coupled are given, and none that lies nearly as close to the defect's image in the next cell. The values are for one frozen structure, whose spin can be gathered on fewer atoms than ESR finds. A real centre that hops or tunnels between like distortions shows their average, and one on another of the host's sites may differ.", "approximate_point_group": "C2v", "shells": [{"nucleus": "⁶³Cu", "count": 1, "role": "the defect's own and the one with the most spin in HSE06", "place_Å": "1.39 0.00 0.00", "neighbours": "9 Si at 2.42 to 2.76 Å and 1 Ge at 2.79 Å", "spin_on_each_atom": {"HSE06": 0.104, "DD-PBE0": 0.101, "r²SCAN": 0.105, "PBEsol": 0.091, "PBEsol on the mesh": 0.085}, "spin_in_its_sphere_in_HSE06": {"s": 0.053, "p": 0.002, "d": -0.008}, "isotropic_a_MHz": {"HSE06": 1417, "DD-PBE0": 1418, "r²SCAN": 1472, "PBEsol": 1296, "PBEsol on the mesh": 1186}, "core's_part_of_a_in_HSE06_MHz": 9.5, "axial_b_MHz": {"HSE06": -0.33, "DD-PBE0": -0.25, "r²SCAN": -0.48, "PBEsol": -0.17, "PBEsol on the mesh": -0.13}, "principal_values_in_HSE06_MHz": [1418, 1417, 1416], "quadrupole_coupling_eQVzz/h_MHz": {"HSE06": 1.05, "DD-PBE0": 1.02, "r²SCAN": 1.0, "PBEsol": 0.9, "PBEsol on the mesh": 0.9}}, {"nucleus": "⁷³Ge", "count": 1, "role": "the defect's own", "place_Å": "-1.39 0.00 0.00", "from_the_nearest_atom_with_the_most_spin_Å": 2.79, "neighbours": "4 Si at 2.39 to 2.44 Å and 1 Cu at 2.79 Å", "spin_on_each_atom": {"HSE06": 0.009, "DD-PBE0": 0.009, "r²SCAN": 0.008, "PBEsol": 0.009, "PBEsol on the mesh": 0.01}, "spin_in_its_sphere_in_HSE06": {"s": 0.004, "p": -0.001, "d": 0.002}, "isotropic_a_MHz": {"HSE06": -17.5, "DD-PBE0": -17.1, "r²SCAN": -17.2, "PBEsol": -15.8, "PBEsol on the mesh": -12.6}, "axial_b_MHz": {"HSE06": -0.11, "DD-PBE0": -0.06, "r²SCAN": -0.12, "PBEsol": -0.01, "PBEsol on the mesh": 0.03}, "principal_values_in_HSE06_MHz": [-17.7, -17.4, -17.3], "axis_of_b_in_HSE06": "0.00 -0.71 0.71"}, {"nucleus": "²⁹Si", "count": 2, "place_Å": "4.13 -2.77 -2.76", "from_the_nearest_atom_with_the_most_spin_Å": 4.77, "neighbours": "4 Si at 2.35 Å", "spin_on_each_atom": {"HSE06": 0.028, "DD-PBE0": 0.028, "r²SCAN": 0.03, "PBEsol": 0.025, "PBEsol on the mesh": 0.024}, "spin_in_its_sphere_in_HSE06": {"s": 0.008, "p": 0.007}, "isotropic_a_MHz": {"HSE06": -69.5, "DD-PBE0": -66.0, "r²SCAN": -68.4, "PBEsol": -62.4, "PBEsol on the mesh": -56.3}, "axial_b_MHz": {"HSE06": -2.19, "DD-PBE0": -2.3, "r²SCAN": -2.42, "PBEsol": -2.05, "PBEsol on the mesh": -1.99}, "principal_values_in_HSE06_MHz": [-73.9, -67.3, -67.3], "axis_of_b_in_HSE06": "-0.57 0.58 0.58"}, {"nucleus": "²⁹Si", "count": 2, "place_Å": "-1.39 -2.76 2.76", "from_the_nearest_atom_with_the_most_spin_Å": 4.8, "neighbours": "4 Si at 2.35 to 2.36 Å", "spin_on_each_atom": {"HSE06": 0.023, "DD-PBE0": 0.023, "r²SCAN": 0.024, "PBEsol": 0.021, "PBEsol on the mesh": 0.02}, "spin_in_its_sphere_in_HSE06": {"s": 0.006, "p": 0.006}, "isotropic_a_MHz": {"HSE06": -58.8, "DD-PBE0": -56.2, "r²SCAN": -57.6, "PBEsol": -53.4, "PBEsol on the mesh": -48.4}, "axial_b_MHz": {"HSE06": -1.7, "DD-PBE0": -1.8, "r²SCAN": -1.87, "PBEsol": -1.6, "PBEsol on the mesh": -1.57}, "principal_values_in_HSE06_MHz": [-62.3, -57.2, -57.1], "axis_of_b_in_HSE06": "-0.55 -0.59 0.59"}, {"nucleus": "²⁹Si", "count": 2, "place_Å": "2.77 -1.41 -1.40", "from_the_nearest_atom_with_the_most_spin_Å": 2.42, "neighbours": "4 Si at 2.35 to 2.39 Å and 1 Cu at 2.42 Å", "spin_on_each_atom": {"HSE06": 0.017, "DD-PBE0": 0.018, "r²SCAN": 0.018, "PBEsol": 0.017, "PBEsol on the mesh": 0.017}, "spin_in_its_sphere_in_HSE06": {"s": 0.003, "p": -0.001, "d": 0.004}, "isotropic_a_MHz": {"HSE06": -28.9, "DD-PBE0": -30.3, "r²SCAN": -28.9, "PBEsol": -28.4, "PBEsol on the mesh": -24.0}, "axial_b_MHz": {"HSE06": 0.41, "DD-PBE0": 0.28, "r²SCAN": 0.51, "PBEsol": 0.09, "PBEsol on the mesh": 0.08}, "principal_values_in_HSE06_MHz": [-29.4, -29.3, -28.1], "axis_of_b_in_HSE06": "0.58 -0.58 -0.58"}, {"nucleus": "²⁹Si", "count": 2, "place_Å": "4.09 -2.73 2.73", "from_the_nearest_atom_with_the_most_spin_Å": 4.71, "neighbours": "4 Si at 2.36 Å", "spin_on_each_atom": {"HSE06": 0.004, "DD-PBE0": 0.004, "r²SCAN": 0.004, "PBEsol": 0.005, "PBEsol on the mesh": 0.005}, "spin_in_its_sphere_in_HSE06": {"s": 0.003}, "isotropic_a_MHz": {"HSE06": -26.7, "DD-PBE0": -26.0, "r²SCAN": -25.9, "PBEsol": -27.8, "PBEsol on the mesh": -25.3}, "axial_b_MHz": {"HSE06": -0.35, "DD-PBE0": -0.31, "r²SCAN": -0.43, "PBEsol": -0.25, "PBEsol on the mesh": -0.13}, "principal_values_in_HSE06_MHz": [-27.5, -26.4, -26.4], "axis_of_b_in_HSE06": "0.56 -0.59 0.59"}, {"nucleus": "²⁹Si", "count": 1, "place_Å": "4.11 -0.01 0.01", "from_the_nearest_atom_with_the_most_spin_Å": 2.71, "neighbours": "4 Si at 2.36 to 2.39 Å and 1 Cu at 2.71 Å", "spin_on_each_atom": {"HSE06": 0.011, "DD-PBE0": 0.012, "r²SCAN": 0.011, "PBEsol": 0.012, "PBEsol on the mesh": 0.013}, "spin_in_its_sphere_in_HSE06": {"s": 0.003, "p": -0.001, "d": 0.002}, "isotropic_a_MHz": {"HSE06": -25.5, "DD-PBE0": -25.3, "r²SCAN": -24.0, "PBEsol": -24.4, "PBEsol on the mesh": -19.5}, "axial_b_MHz": {"HSE06": -0.31, "DD-PBE0": -0.2, "r²SCAN": -0.35, "PBEsol": -0.09, "PBEsol on the mesh": 0.0}, "principal_values_in_HSE06_MHz": [-26.1, -25.4, -24.9], "axis_of_b_in_HSE06": "0.00 0.71 0.71"}, {"nucleus": "²⁹Si", "count": 2, "place_Å": "0.00 -1.42 1.42", "from_the_nearest_atom_with_the_most_spin_Å": 2.45, "neighbours": "3 Si at 2.35 to 2.38 Å, 1 Ge at 2.44 Å and 1 Cu at 2.45 Å", "spin_on_each_atom": {"HSE06": 0.015, "DD-PBE0": 0.016, "r²SCAN": 0.016, "PBEsol": 0.015, "PBEsol on the mesh": 0.015}, "spin_in_its_sphere_in_HSE06": {"s": 0.003, "p": -0.001, "d": 0.004}, "isotropic_a_MHz": {"HSE06": -24.0, "DD-PBE0": -25.5, "r²SCAN": -23.9, "PBEsol": -24.1, "PBEsol on the mesh": -20.2}, "axial_b_MHz": {"HSE06": 0.33, "DD-PBE0": 0.23, "r²SCAN": 0.41, "PBEsol": 0.09, "PBEsol on the mesh": 0.08}, "principal_values_in_HSE06_MHz": [-24.5, -24.1, -23.3], "axis_of_b_in_HSE06": "0.80 0.42 -0.42"}], "agreement_between_methods": {"about": "Each is against HSE06. The overlap is 1 − Σ|s − s′|/Σ(|s| + |s′|) over all atoms, and is 1 where their spins are the same. The counts and the mean are over the shells above that have a principal value of 5 MHz or more in HSE06, and the mean is of the changes' sizes, in the principal value whose axis lies nearest to that of HSE06's largest.", "DD-PBE0": {"overlap_of_the_atoms'_spins": 0.99, "shells_with_the_same_sign_of_a": "8 of 8", "same_strongest_shell": true, "mean_change_in_the_largest_principal_value_percent": 3}, "r²SCAN": {"overlap_of_the_atoms'_spins": 0.98, "shells_with_the_same_sign_of_a": "8 of 8", "same_strongest_shell": true, "mean_change_in_the_largest_principal_value_percent": 2}, "PBEsol": {"overlap_of_the_atoms'_spins": 0.97, "shells_with_the_same_sign_of_a": "8 of 8", "same_strongest_shell": true, "mean_change_in_the_largest_principal_value_percent": 6}}, "host_crystal": {"space_group": "Fd-3m", "primitive_cell_Å": ["0.0000 2.7221 -2.7221", "-2.7221 -2.7221 0.0000", "0.0000 2.7221 2.7221"], "supercell_matrix": [[-3, -6, -3], [-3, 0, 3], [-3, 0, -3]], "nearest_image_Å": 16.3}, "run_times": ["a rough start in PBEsol or PBEsol+U, an HSE06 relaxation, and the couplings in HSE06 and then in the three other methods, and in PBEsol on a mesh, in VASP (217 atoms): 6,656 s on 32 vCPUs (AMD EPYC)."]}